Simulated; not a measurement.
{"what": "The passage of one Zr atom through monolayer 1H-TaS₂ with one Ta vacancy.", "series": ["Metals through monolayer 1H-TaS₂ with one Ta vacancy (the metal changes)", "Zr through openings in monolayer 1H-TaS₂ (the opening changes)", "Zr through sheets with one metal vacancy (the sheet changes)"], "method": "Plane-wave PAW DFT in our DFT code, with a smooth cutoff about 330 eV, Gaussian smearing of 0.1 eV, a dipole correction and a search for lower electronic states at each minimum and top. Structures, and every value that names no other method, are from rev-vdW-DF2 on a shifted 2×2 k-mesh, at its own lattice constant. The values of r²SCAN+rVV10, RPBE are single points at those structures, and not their own minima or saddles. RPBE has no dispersion. In our tests r²SCAN+rVV10 made cells of this sheet magnetic with no guest, which is probably false and makes that method's values noisy. Each value under energies includes the change that rev-vdW-DF2 gave on a shifted 4×4 k-mesh. The periodic cell is neutral, with one guest, and the sheet free-standing, with no substrate, metal film or field. Energies are static, with no zero-point or thermal terms, and with collinear spin and no spin–orbit coupling.", "search": "The learned potential PET-MAD-S 1.6 proposed the structures: it dropped the atom on up to ten spots of each face (or of one, where they're alike) and put it at 16 random places in the sheet, all within 2.5 Å of the defect's middle. The minima and tops given here were then relaxed in rev-vdW-DF2, with every atom free and the cell fixed, the tops by a climbing elastic band. The atom was also dropped into the widest channel, and straight over the potential's best landing, in rev-vdW-DF2 itself. The path is the lowest over all those hops, which may be joined through copies by symmetry. Hops that looked far lower than the highest weren't climbed. No path was tried on which the atom stays behind in place of one of the sheet's, so a lower route may exist.", "lab_check": "The barriers are unchecked, as we found no measured one for a metal's passage through a known opening. Against related measurements, mostly on supported sheets or bulk crystals, r²SCAN+rVV10 missed two of our marks. Taking a top under the free atom's energy plus 0.3 eV as passable, it gave 4 of 5 reported outcomes (3 of them inferred with DFT's help), but not the only one that was blocked, Au at bilayer silica. For K on graphene it gave a binding 46% (0.46 eV) stronger, and a height just over 7% lower, than those on graphite, against marks of 25% and 7%. It met our marks on 6 bond lengths in graphene's holes (1.2% off on average; 4 are EXAFS fits of N-doped carbon powders) and on adatoms' sites and magnetism (5 of 6 right, but not Co's site).", "known_errors": "The search can miss a lower path or minimum. A second one, with other random starts and twice the effort, moved 5 of 58 random cases' barriers by over 0.1 eV: one down by 0.4 eV (53%), and four up by 8 to 14%. Another learned potential led DFT to a barrier over 0.1 eV lower in 2 of 27 (by 4 to 5%), and to such a deeper minimum in 1 of 28 (by 7% of its binding). Cells about twice as large moved 10 barriers by 0.05 eV on average (1.5% of their mean, but 45% of the smallest), and their binding energies by up to 7%, though the cases that depend most on the k-mesh weren't among them. In 4 cases VASP, on the same structures, differed by up to 0.02 eV in the barrier (at most 8%) and up to 0.13 eV in the binding energy (29% of that one).", "definitions": "A minimum counts if the guest has pulled none of the sheet's atoms from its place and lies within 3.3 Å of the defect's axis, or else only where no other was found. A landing is the lowest such one that an atom dropped from that side relaxed into, which can lie within the sheet, or at which the proposed paths stopped at over 2.1 Å from the middle on that side, if the way from there has the same top. A barrier is the path's top over that landing, so it leaves out the energy to get away again afterwards. The binding energy is the free atom's and the empty sheet's, less that of the deepest minimum that counts, which needn't lie on the path. A height is over the sheet's middle plane, as that lies about the atom. The solid metal is hcp Zr.", "empty_sheet": {"cell": "S32Ta15", "unstrained_lattice_constant_A": 3.325, "faces_are_alike": true, "widest_straight_channel_radius_to_the_nuclei_A": 1.86, "cell_moment_muB": {"rev-vdW-DF2": 0.0, "r²SCAN+rVV10": 0.96, "RPBE": 0.0}, "work_function_of_the_upper_face_eV": 5.86, "about": "This is the lowest form that was found from starts near the plain cut. One whose atoms have hopped to other sites could be lower.", "largest_move_as_the_opening_relaxed_A": 0.86}, "free_atom_moment_muB": {"rev-vdW-DF2": 2.0, "r²SCAN+rVV10": 4.0, "RPBE": 2.0}, "outcome": "A trap lies on the path, out of which the atom has to climb about 3.6 eV in rev-vdW-DF2, more than the barrier from above. In rev-vdW-DF2 the opening holds the atom 5.0 eV more tightly than the perfect sheet does, so getting away costs more than passing.", "energies": {"barrier_from_above_eV": {"rev-vdW-DF2": 0.02, "r²SCAN+rVV10": 0.0, "RPBE": 0.03}, "binding_energy_eV": {"rev-vdW-DF2": 12.49, "r²SCAN+rVV10": 12.6, "RPBE": 11.59}, "top_over_the_free_atom_eV": {"rev-vdW-DF2": -8.86, "r²SCAN+rVV10": -8.82, "RPBE": -8.15}, "top_over_the_deepest_minimum_eV": {"rev-vdW-DF2": 3.63, "r²SCAN+rVV10": 3.78, "RPBE": 3.44}, "deepest_minimum_over_the_solid_metal_eV": {"rev-vdW-DF2": -6.14}, "top_over_the_solid_metal_eV": {"rev-vdW-DF2": -2.51}, "deepest_minimum_over_an_adatom_on_the_perfect_sheet_eV": {"rev-vdW-DF2": -5.02, "r²SCAN+rVV10": -5.81, "RPBE": -5.04}, "top_over_an_adatom_on_the_perfect_sheet_eV": {"rev-vdW-DF2": -1.39, "r²SCAN+rVV10": -2.03, "RPBE": -1.6}}, "agreement": {"barrier_from_above": "The 3 functionals span 0.03 eV, and agree on the sign.", "binding_energy": "The 3 functionals span 1.01 eV (8% of rev-vdW-DF2's value), and agree on the sign.", "top_over_the_free_atom": "The 3 functionals span 0.71 eV (8% of rev-vdW-DF2's value), and agree on the sign."}, "landing_from_above": {"height_A": 2.53, "nearest_neighbours_A": {"S": [2.34, 2.34, 2.34]}, "guest_hirshfeld_moment_muB": 0.0, "guest_bader_charge_e": 1.83, "sheet_bonds_opened": ["S–S from 2.12 to 3.19 Å", "S–S from 2.13 to 3.17 Å"], "largest_move_of_a_sheet_atom_A": 1.12, "cell_moment_muB": {"rev-vdW-DF2": 0.0, "r²SCAN+rVV10": 1.16, "RPBE": 1.42}, "work_function_of_the_upper_face_eV": 5.01}, "deepest_minimum": {"height_A": 0.0, "nearest_neighbours_A": {"S": [2.55, 2.55, 2.55, 2.55, 2.55, 2.55], "Ta": [3.41, 3.41, 3.42, 3.42, 3.42, 3.42]}, "guest_hirshfeld_moment_muB": 0.0, "guest_bader_charge_e": 1.91, "sheet_bonds_opened": ["S–S from 2.12 to 3.13 Å", "S–S from 2.13 to 3.13 Å"], "largest_move_of_a_sheet_atom_A": 0.89, "cell_moment_muB": {"rev-vdW-DF2": 0.0, "r²SCAN+rVV10": 0.99, "RPBE": 0.0}, "work_function_of_the_upper_face_eV": 6.11}, "top_of_the_path": {"height_A": 2.31, "nearest_neighbours_A": {"S": [2.35, 2.35, 2.35]}, "guest_hirshfeld_moment_muB": 0.0, "guest_bader_charge_e": 1.86, "sheet_bonds_opened": ["S–S from 2.12 to 3.22 Å", "S–S from 2.13 to 3.20 Å"], "largest_move_of_a_sheet_atom_A": 1.12, "cell_moment_muB": {"rev-vdW-DF2": 0.0, "r²SCAN+rVV10": 2.85, "RPBE": 1.02}, "work_function_of_the_upper_face_eV": 5.14, "energy_of_bending_the_sheet_alone_eV": 1.19}, "path": {"about": "From above to below, in rev-vdW-DF2, without the finer mesh. Energies count from the landing from above, and the images' include the smearing's entropy.", "steps": [{"minimum_eV": 0.0, "height_A": 2.53, "nearest_neighbours_A": {"S": [2.34, 2.34, 2.34]}}, {"hop": "climbed", "top_eV": 0.02, "images_height_A": [2.53, 2.31, 1.55, 0.79, 0.31, 0.0], "images_eV": [0.0, 0.02, -0.71, -2.6, -3.49, -3.61], "images_cell_moment_muB": [0, 0, 0, 0, 0, 0]}, {"minimum_eV": -3.61, "height_A": 0.0, "nearest_neighbours_A": {"S": [2.55, 2.55, 2.55, 2.55, 2.55, 2.55], "Ta": [3.41, 3.41, 3.42, 3.42, 3.42, 3.42]}}, {"hop": "a copy of another by symmetry", "top_eV": 0.02, "images_height_A": [-0.0, -0.31, -0.79, -1.55, -2.31, -2.53], "images_eV": [-3.61, -3.49, -2.6, -0.71, 0.02, 0.0], "images_cell_moment_muB": [0, 0, 0, 0, 0, 0]}, {"minimum_eV": 0.0, "height_A": -2.53, "nearest_neighbours_A": {"S": [2.34, 2.34, 2.34]}}], "crosses_this_far_from_the_axis_A": 0.0}, "structures": {"about": "Cartesian positions in Å, from rev-vdW-DF2, of the guest and of 24 of the sheet's atoms about its way.", "cell": [[13.302, 0.0, 0.0], [-6.651, 11.52, 0.0], [0.0, 0.0, 17.0]], "empty": ["S 1.64 -0.95 1.35", "S 1.39 -0.86 -0.76", "Ta -1.85 3.03 -0.14", "S -0.05 1.65 0.78", "S 0.00 1.89 -1.33", "S -1.63 4.79 1.53", "Ta 1.71 -3.12 0.14", "S 3.33 -3.81 -1.53", "Ta 3.54 0.04 0.10", "S 4.96 -0.98 -1.55", "Ta 1.81 3.04 -0.10", "S 3.31 1.97 1.58", "S 3.36 1.88 -1.58", "S 1.63 4.79 1.55", "S -4.95 -0.94 1.52", "S -3.30 -3.82 -1.52", "Ta -3.27 -0.07 -0.10", "S -1.78 -1.04 1.64", "S -1.80 -1.02 -1.65", "S -3.28 1.90 1.48", "S -3.36 1.91 -1.67", "Ta -1.69 -2.81 0.10", "S -0.03 -3.86 1.66", "S 0.01 -3.79 -1.48"], "landing_from_above": ["Zr 0.00 0.00 2.64", "S 1.90 -1.10 1.79", "S 1.62 -0.94 -1.39", "Ta -1.66 2.93 -0.03", "S 0.00 2.18 1.77", "S -0.01 1.89 -1.39", "S -1.68 4.84 1.55", "Ta 1.72 -2.89 -0.03", "S 3.34 -3.85 -1.59", "Ta 3.37 -0.05 -0.03", "S 5.00 -0.94 -1.61", "Ta 1.65 2.93 -0.04", "S 3.32 1.91 1.50", "S 3.31 1.91 -1.56", "S 1.68 4.83 1.56", "S -5.03 -0.96 1.57", "S -3.34 -3.85 -1.59", "Ta -3.37 -0.05 -0.03", "S -1.89 -1.09 1.78", "S -1.64 -0.94 -1.40", "S -3.32 1.91 1.50", "S -3.31 1.91 -1.56", "Ta -1.72 -2.88 -0.04", "S 0.00 -3.83 1.49", "S 0.00 -3.82 -1.56"], "deepest_minimum": ["Zr 0.00 0.00 0.00", "S 1.74 -1.01 1.57", "S 1.74 -1.01 -1.56", "Ta -1.69 2.98 0.00", "S 0.00 2.02 1.56", "S 0.00 2.02 -1.56", "S -1.66 4.83 1.59", "Ta 1.74 -2.95 0.00", "S 3.36 -3.85 -1.59", "Ta 3.42 -0.03 0.00", "S 5.01 -0.98 -1.59", "Ta 1.69 2.97 0.00", "S 3.31 1.91 1.54", "S 3.31 1.91 -1.54", "S 1.65 4.84 1.58", "S -5.01 -0.98 1.59", "S -3.36 -3.85 -1.58", "Ta -3.42 -0.02 0.00", "S -1.75 -1.01 1.56", "S -1.75 -1.01 -1.56", "S -3.31 1.91 1.54", "S -3.31 1.91 -1.54", "Ta -1.73 -2.94 0.00", "S 0.00 -3.82 1.54", "S 0.00 -3.82 -1.54"], "top_of_the_path": ["Zr 0.05 -0.03 2.44", "S 2.04 -1.18 1.94", "S 1.53 -0.89 -1.22", "Ta -1.65 2.94 -0.07", "S 0.00 2.21 1.74", "S -0.01 1.92 -1.45", "S -1.68 4.82 1.54", "Ta 1.74 -2.89 0.05", "S 3.31 -3.82 -1.58", "Ta 3.37 -0.07 0.05", "S 4.96 -0.95 -1.58", "Ta 1.65 2.93 -0.05", "S 3.32 1.93 1.52", "S 3.30 1.88 -1.53", "S 1.68 4.84 1.53", "S -5.02 -0.96 1.54", "S -3.33 -3.85 -1.61", "Ta -3.37 -0.04 -0.07", "S -1.92 -1.11 1.74", "S -1.67 -0.95 -1.45", "S -3.32 1.91 1.46", "S -3.32 1.92 -1.59", "Ta -1.71 -2.89 -0.05", "S -0.01 -3.84 1.52", "S 0.03 -3.80 -1.53"]}, "run_times": ["relaxation with rev-vdW-DF2 in our DFT code (3 atoms): 9 s on 8 vCPUs (AMD EPYC).", "starting structures, relaxed by the learned potential PET-MAD-S 1.6 (47 atoms): 48 s on 4 vCPUs (AMD EPYC).", "rev-vdW-DF2 relaxations in our DFT code, with searches for lower electronic states, 26 runs (47 to 48 atoms): 83 to 955 s each on 16 vCPUs (AMD EPYC, AMD EPYC 9755, Intel Xeon).", "a search for resting places and paths, by the learned potential PET-MAD-S 1.6 (48 atoms): 79 s on 8 vCPUs (Intel Xeon).", "rev-vdW-DF2 climbing elastic band in our DFT code, with a search for lower electronic states at its top (48 atoms): 271 s on 16 vCPUs (AMD EPYC).", "single points in our DFT code, with searches for lower electronic states, by rev-vdW-DF2, r²SCAN+rVV10, RPBE, 5 runs (1 to 48 atoms): 58 to 3,950 s each on 16 vCPUs (AMD EPYC, Intel Xeon).", "single points in our DFT code, with searches for lower electronic states, by rev-vdW-DF2 (47 atoms): 488 s on 16 vCPUs (Intel Xeon).", "rev-vdW-DF2 single points of the free atom in our DFT code, from 2 starts of its spin, with searches for lower electronic states (1 atoms): 64 s on 8 vCPUs (AMD EPYC).", "r²SCAN+rVV10 single points of the free atom in our DFT code, from 2 starts of its spin, with searches for lower electronic states (1 atoms): 160 s on 8 vCPUs (Intel Xeon).", "RPBE single points of the free atom in our DFT code, from 2 starts of its spin, with searches for lower electronic states (1 atoms): 135 s on 8 vCPUs (Intel Xeon).", "rev-vdW-DF2 relaxation of the solid metal in our DFT code (2 atoms): 14 s on 8 vCPUs (AMD EPYC)."]}